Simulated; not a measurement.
{"series": "NbBr5* + Si* → NbBr4* + SiBr* on NbSi₂(10-12)", "what_changes": "the layer that covers the face", "about": "These values are gathered from the members' own records, and the series may have further members that aren't given here. A pair of members is compared in the methods that have both. The methods disagree on it if two put it in opposite orders, each by more than any stated margin, and it's otherwise too close to tell if one is within that margin. Signs are counted likewise. A percentage is null where the mean size is within the margin. Agreement between methods doesn't show that they're right.", "quantities": [{"quantity": "the top above the reactants, in eV", "methods_and_checks": ["Plane-wave PAW DFT. rev-vdW-DF2 made the structures and vibrations, from starts that learned potentials proposed, and r²SCAN+rVV10, optB88-vdW and RPBE are single points on those structures. optB88-vdW is close kin to rev-vdW-DF2, so their agreement shows little. RPBE has no dispersion, so it binds large fragments too weakly, to the slab and to each other. A star marks what is adsorbed. Energies are electronic, with no zero-point energy unless they say so. PET-MAD ran with D3 dispersion. A covered cell keeps its whole layer, and no barrier to getting through that is counted. Against 15 barriers of small molecules on Ru, Rh, Ir and NiAl, derived from measurements (three are those of functionals that match molecular beams, one of them RPBE), the mean absolute error was 0.41 eV (46% of the mean size) in rev-vdW-DF2, 0.50 (55%) in r²SCAN+rVV10, 0.35 (39%) in optB88-vdW and 0.16 (18%) in RPBE. On average rev-vdW-DF2 put the 7 from the gas 0.56 eV (77%) too low, the 5 splittings on the surface 0.29 eV (31%) too low and the 3 recombinations 0.28 eV (22%) too high. In rev-vdW-DF2, 29 differences between them of over 0.2 eV (0.87 on average) were 58% off, and 86% had the right sign. So rev-vdW-DF2 missed our pass mark (0.2 eV and 25%, with differences under 50% off and 85% right in sign). RPBE met it. Trends between faces are barely tested. No measured case had a halogen, a precursor or a large ligand, or was on Mo or a silicide. That check is of clean faces. Among spectators only two values were checked, water's binding among O on Ru and CO's barrier to burning among O on Rh (with 0.44 of a layer, against the measured 0.5), and the mean absolute error was 0.18 eV (20% of the mean size) in rev-vdW-DF2, 0.33 (37%) in r²SCAN+rVV10, 0.18 (21%) in optB88-vdW and 0.27 (30%) in RPBE. These are too few for a pass."], "members": [{"member": "none", "rev-vdW-DF2": 0.44, "r²SCAN+rVV10": 0.48, "optB88-vdW": 0.51, "RPBE": 0.52}, {"member": "Si*, 21 in the cell, or 13.7 a nm²", "note": "Its own record lists doubts. ", "rev-vdW-DF2": 0.8, "r²SCAN+rVV10": 1.05, "optB88-vdW": 0.64, "RPBE": 0.51}], "agreement": {"margin": 0.05, "all methods but RPBE": {"on_each_member's_sign": {"agree": 2, "disagree": 0}, "on_each_pair's_order": {"agree": 1, "disagree": 0}}, "all methods": {"on_each_member's_sign": {"agree": 2, "disagree": 0}, "on_each_pair's_order": {"agree": 0, "disagree": 0, "too_close_to_tell": 1}}, "r²SCAN+rVV10 against rev-vdW-DF2": {"on_each_member's_sign": {"agree": 2, "disagree": 0}, "on_each_pair's_order": {"agree": 1, "disagree": 0}, "mean_difference": 0.145, "mean_absolute_difference_as_percent_of_the_mean_size": 23.4, "mean_absolute_difference_in_changes_between_members_as_percent_of_their_mean_size": 58.3}, "optB88-vdW against rev-vdW-DF2": {"on_each_member's_sign": {"agree": 2, "disagree": 0}, "on_each_pair's_order": {"agree": 1, "disagree": 0}, "mean_difference": -0.045, "mean_absolute_difference_as_percent_of_the_mean_size": 18.5, "mean_absolute_difference_in_changes_between_members_as_percent_of_their_mean_size": 63.9}, "RPBE against rev-vdW-DF2": {"on_each_member's_sign": {"agree": 2, "disagree": 0}, "on_each_pair's_order": {"agree": 0, "disagree": 0, "too_close_to_tell": 1}, "mean_difference": -0.105, "mean_absolute_difference_as_percent_of_the_mean_size": 29.8, "mean_absolute_difference_in_changes_between_members_as_percent_of_their_mean_size": 102.8}}}]}